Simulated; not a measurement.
{"what": "The passage of one Sr atom through monolayer 1T-HfSe₂ with one Se vacancy in the upper face.", "series": ["Metals through monolayer 1T-HfSe₂ with one Se vacancy in the upper face (the metal changes)", "Sr through openings in monolayer 1T-HfSe₂ (the opening changes)", "Sr through sheets with one chalcogen vacancy in the upper face (the sheet changes)"], "method": "Plane-wave PAW DFT in our DFT code, with a smooth cutoff about 450 eV, Gaussian smearing of 0.01 eV, a dipole correction and a search for lower electronic states at each minimum and top. Structures, and every value that names no other method, are from r²SCAN+rVV10 on Γ alone, at its own lattice constant. The values of HSE06+rVV10, rev-vdW-DF2, RPBE are single points at those structures, and not their own minima or saddles. HSE06's rVV10 has our DFT code's own fitted damping. RPBE has no dispersion. Each value under energies includes the change that r²SCAN+rVV10 gave on a Γ-centred 3×3 k-mesh. The periodic cell is neutral, with one guest, and the sheet free-standing, with no substrate, metal film or field. Energies are static, with no zero-point or thermal terms, and with collinear spin and no spin–orbit coupling.", "search": "The learned potential PET-MAD-S 1.6 proposed the structures: it dropped the atom on up to ten spots of each face (or of one, where they're alike) and put it at 16 random places in the sheet, all within 2.8 Å of the defect's middle, and relaxed 15 ways through, of which 2 had their minima relaxed in DFT. The minima and tops given here were then relaxed in r²SCAN+rVV10, with every atom free and the cell fixed, the tops by a climbing elastic band. The atom was also dropped into the widest channel in r²SCAN+rVV10 itself. The path is the lowest over all those hops, which may be joined through copies by symmetry. Hops that looked far lower than the highest weren't climbed. No path was tried on which the atom stays behind in place of one of the sheet's, so a lower route may exist.", "lab_check": "The barriers are unchecked, as we found no measured one for a metal's passage through a known opening. Against related measurements, mostly on supported sheets or bulk crystals, r²SCAN+rVV10 missed two of our marks. Taking a top under the free atom's energy plus 0.3 eV as passable, it gave 4 of 5 reported outcomes (3 of them inferred with DFT's help), but not the only one that was blocked, Au at bilayer silica. For K on graphene it gave a binding 46% (0.46 eV) stronger, and a height just over 7% lower, than those on graphite, against marks of 25% and 7%. It met our marks on 6 bond lengths in graphene's holes (1.2% off on average; 4 are EXAFS fits of N-doped carbon powders) and on adatoms' sites and magnetism (5 of 6 right, but not Co's site).", "known_errors": "The search can miss a lower path or minimum. A second one, with other random starts and twice the effort, moved 5 of 58 random cases' barriers by over 0.1 eV: one down by 0.4 eV (53%), and four up by 8 to 14%. Another learned potential led DFT to a barrier over 0.1 eV lower in 2 of 27 (by 4 to 5%), and to such a deeper minimum in 1 of 28 (by 7% of its binding). Cells about twice as large moved 10 barriers by 0.05 eV on average (1.5% of their mean, but 45% of the smallest), and their binding energies by up to 7%, though the cases that depend most on the k-mesh weren't among them. In 4 cases VASP, on the same structures, differed by up to 0.02 eV in the barrier (at most 8%) and up to 0.13 eV in the binding energy (29% of that one).", "definitions": "A minimum counts if the guest has pulled none of the sheet's atoms from its place and lies within 3.6 Å of the defect's axis, or else only where no other was found. A landing is the lowest such one that an atom dropped from that side relaxed into, which can lie within the sheet, or at which the proposed paths stopped at over 2.1 Å from the middle on that side, if the way from there has the same top. A barrier is the path's top over that landing, so it leaves out the energy to get away again afterwards. The binding energy is the free atom's and the empty sheet's, less that of the deepest minimum that counts, which needn't lie on the path. A height is over the sheet's middle plane, as that lies about the atom. The solid metal is fcc Sr.", "doubts": ["Some of these results are doubtful; see the notes after them."], "empty_sheet": {"cell": "Hf16Se31", "unstrained_lattice_constant_A": 3.755, "faces_are_alike": false, "widest_straight_channel_radius_to_the_nuclei_A": 2.09, "cell_moment_muB": {"r²SCAN+rVV10": 0.0, "HSE06+rVV10": 0.0, "rev-vdW-DF2": 0.0, "RPBE": 0.0}, "highest_filled_and_lowest_empty_level_from_the_upper_vacuum_eV": {"r²SCAN+rVV10": [-4.99, -4.84], "HSE06+rVV10": [-5.04, -4.71]}, "about": "This is the lowest form that was found from starts near the plain cut. One whose atoms have hopped to other sites could be lower.", "largest_move_as_the_opening_relaxed_A": 0.43}, "free_atom_moment_muB": {"r²SCAN+rVV10": 0.0, "HSE06+rVV10": 0.0, "rev-vdW-DF2": 0.0, "RPBE": 0.0}, "outcome": "In r²SCAN+rVV10 the cell's moment is 2 μB at the upper landing and 0 at the top, so the barrier assumes that the spin changes freely on the way.", "energies": {"barrier_from_above_eV": {"r²SCAN+rVV10": 3.33, "HSE06+rVV10": 3.3, "rev-vdW-DF2": 2.95, "RPBE": 3.16}, "barrier_from_below_eV": {"r²SCAN+rVV10": 2.88, "HSE06+rVV10": 2.71, "rev-vdW-DF2": 2.68, "RPBE": 2.82}, "binding_energy_eV": {"r²SCAN+rVV10": 3.39, "HSE06+rVV10": 3.24, "rev-vdW-DF2": 2.92, "RPBE": 2.53}, "top_over_the_free_atom_eV": {"r²SCAN+rVV10": -0.05, "HSE06+rVV10": 0.06, "rev-vdW-DF2": 0.03, "RPBE": 0.63}, "deepest_minimum_over_the_solid_metal_eV": {"r²SCAN+rVV10": -1.41}, "top_over_the_solid_metal_eV": {"r²SCAN+rVV10": 1.93}, "deepest_minimum_over_an_adatom_on_the_perfect_sheet_eV": {"r²SCAN+rVV10": 0.07, "HSE06+rVV10": -0.06, "rev-vdW-DF2": 0.23, "RPBE": 0.14}, "top_over_an_adatom_on_the_perfect_sheet_eV": {"r²SCAN+rVV10": 3.4, "HSE06+rVV10": 3.24, "rev-vdW-DF2": 3.19, "RPBE": 3.31}}, "agreement": {"barrier_from_above": "The 4 functionals span 0.38 eV (11% of r²SCAN+rVV10's value), and agree on the sign.", "binding_energy": "The 4 functionals span 0.86 eV (25% of r²SCAN+rVV10's value), and agree on the sign.", "top_over_the_free_atom": "The 4 functionals span 0.68 eV, and differ in sign."}, "rates": {"about": "log₁₀ of the passages a second of an atom at the upper landing, by Arrhenius's law with an assumed, and not calculated, attempt frequency of 10¹³ per second. It leaves out getting away on the far side, and the atom's leaving by easier ways.", "at_100_C": {"r²SCAN+rVV10": -32.0, "HSE06+rVV10": -31.6, "rev-vdW-DF2": -26.8, "RPBE": -29.7, "spread_in_decades": 5.1}, "at_400_C": {"r²SCAN+rVV10": -11.9, "HSE06+rVV10": -11.7, "rev-vdW-DF2": -9.1, "RPBE": -10.7, "spread_in_decades": 2.8}}, "landing_from_above": {"height_A": 2.79, "nearest_neighbours_A": {"Se": [3.1, 3.11], "Hf": [3.6, 3.61]}, "guest_hirshfeld_moment_muB": 0.01, "guest_bader_charge_e": 1.42, "largest_move_of_a_sheet_atom_A": 0.32, "cell_moment_muB": {"r²SCAN+rVV10": 2.0, "HSE06+rVV10": 2.0, "rev-vdW-DF2": 2.0, "RPBE": 2.0}, "about_the_moments": "On the finer k-mesh r²SCAN+rVV10 gives the cell 0.0 μB, so these moments, and the splitting of any levels, come partly from the coarser one.", "highest_filled_and_lowest_empty_level_from_the_upper_vacuum_eV": {"r²SCAN+rVV10": [-4.12, -4.03], "HSE06+rVV10": [-4.18, -3.93]}}, "landing_from_below": {"height_A": -3.3, "nearest_neighbours_A": {"Se": [2.85, 2.85, 2.85]}, "guest_hirshfeld_moment_muB": 0.03, "guest_bader_charge_e": 1.53, "largest_move_of_a_sheet_atom_A": 0.12, "cell_moment_muB": {"r²SCAN+rVV10": 2.0, "HSE06+rVV10": 2.0, "rev-vdW-DF2": 2.0, "RPBE": 2.0}, "highest_filled_and_lowest_empty_level_from_the_upper_vacuum_eV": {"r²SCAN+rVV10": [-4.98, -4.83], "HSE06+rVV10": [-5.03, -4.71]}}, "top_of_the_path": {"height_A": -1.56, "nearest_neighbours_A": {"Se": [2.8, 2.81, 2.84]}, "guest_hirshfeld_moment_muB": 0.0, "guest_bader_charge_e": 1.51, "sheet_bonds_opened": ["Hf–Se from 2.64 to 5.83 Å", "Hf–Se from 2.64 to 5.27 Å", "Hf–Se from 2.67 to 3.82 Å"], "sheet_bonds_made": ["Hf–Se from 4.40 to 2.51 Å"], "largest_move_of_a_sheet_atom_A": 2.5, "cell_moment_muB": {"r²SCAN+rVV10": 0.0, "HSE06+rVV10": 0.0, "rev-vdW-DF2": 0.0, "RPBE": 0.0}, "about_the_moments": "On the finer k-mesh r²SCAN+rVV10 gives the cell 0.22 μB, so these moments, and the splitting of any levels, come partly from the coarser one.", "highest_filled_and_lowest_empty_level_from_the_upper_vacuum_eV": {"r²SCAN+rVV10": [-4.76, -4.57], "HSE06+rVV10": [-4.83, -4.45]}, "energy_of_bending_the_sheet_alone_eV": 4.51}, "path": {"about": "From above to below, in r²SCAN+rVV10, without the finer mesh. Energies count from the landing from above, and the images' include the smearing's entropy.", "steps": [{"minimum_eV": 0.0, "height_A": 2.79, "nearest_neighbours_A": {"Se": [3.1, 3.11], "Hf": [3.6, 3.61]}}, {"hop": "climbed", "top_eV": 2.52, "images_height_A": [2.79, 2.71, 2.42, 2.1, 1.78, 1.45, 1.23, 0.88, 0.79], "images_eV": [0.0, 0.38, 1.56, 2.05, 2.16, 2.52, 2.42, 2.3, 2.26], "images_cell_moment_muB": [2.0, 2.0, 2.0, 2.0, 2.0, 2.0, 0.0, 0.0, 0.0]}, {"minimum_eV": 2.26, "height_A": 0.79, "nearest_neighbours_A": {"Se": [3.03, 3.03, 3.24, 3.24, 3.25], "Hf": [3.32, 3.59, 3.59]}}, {"hop": "climbed", "top_eV": 2.92, "images_height_A": [0.79, -0.08, -1.56, -2.83, -3.44, -3.54, -3.5, -3.49, -3.3], "images_eV": [2.26, 2.52, 2.92, 2.43, 2.05, 1.1, 0.54, 0.69, 0.24], "images_cell_moment_muB": [0.0, 0.0, 0.0, 0.0, 0.0, 0.0, 2.0, 2.0, 2.0], "its_dips_relaxed": [{"minimum_eV": 0.49, "height_A": -3.48, "nearest_neighbours_A": {"Se": [2.9, 2.9, 2.94], "Hf": [3.49]}}]}, {"minimum_eV": 0.24, "height_A": -3.3, "nearest_neighbours_A": {"Se": [2.85, 2.85, 2.85]}}], "crosses_this_far_from_the_axis_A": 1.6}, "structures": {"about": "Cartesian positions in Å, from r²SCAN+rVV10, of the guest and of 24 of the sheet's atoms about its way.", "cell": [[15.019, 0.0, 0.0], [-7.51, 13.007, 0.0], [0.0, 0.0, 17.0]], "empty": ["Hf -2.17 1.26 -0.26", "Se -1.81 -1.05 -1.49", "Hf -3.79 4.41 0.06", "Se -1.87 3.17 1.50", "Se -3.93 2.27 -1.70", "Hf 0.00 -2.51 -0.26", "Se 1.81 -3.20 1.50", "Se 0.00 -4.53 -1.70", "Hf 2.18 1.26 -0.26", "Se 3.68 0.04 1.50", "Se 1.81 -1.05 -1.49", "Hf 0.00 4.35 0.00", "Se 1.87 3.17 1.50", "Se 0.00 2.10 -1.49", "Se -1.89 5.42 -1.53", "Hf 3.77 -2.18 0.00", "Se 3.93 2.27 -1.70", "Hf -5.71 1.07 0.06", "Se -3.68 0.04 1.50", "Se -5.64 -1.08 -1.53", "Se -5.62 3.25 1.62", "Hf -3.77 -2.18 0.00", "Se -1.81 -3.20 1.50", "Se -3.75 -4.35 -1.53"], "landing_from_above": ["Sr -0.66 -0.36 2.54", "Hf -1.95 1.15 -0.46", "Se -1.95 -1.13 -1.77", "Hf -3.77 4.35 0.11", "Se -1.78 3.03 1.45", "Se -3.92 2.26 -1.63", "Hf 0.02 -2.26 -0.45", "Se 1.74 -3.06 1.45", "Se -0.01 -4.52 -1.62", "Hf 1.95 1.13 -0.29", "Se 3.57 0.00 1.51", "Se 1.94 -1.09 -1.75", "Hf 0.01 4.38 -0.04", "Se 1.78 3.09 1.51", "Se 0.03 2.23 -1.75", "Se -1.93 5.41 -1.52", "Hf 3.79 -2.18 -0.05", "Se 3.87 2.23 -1.56", "Hf -5.67 1.11 0.08", "Se -3.54 0.02 1.46", "Se -5.67 -1.04 -1.53", "Se -5.58 3.22 1.71", "Hf -3.79 -2.19 -0.08", "Se -1.75 -3.07 1.47", "Se -3.73 -4.39 -1.53"], "landing_from_below": ["Sr 0.00 0.00 -3.35", "Hf -2.21 1.28 -0.19", "Se -1.87 -1.08 -1.50", "Hf -3.79 4.42 0.05", "Se -1.86 3.18 1.51", "Se -3.91 2.26 -1.70", "Hf 0.00 -2.55 -0.19", "Se 1.83 -3.20 1.51", "Se 0.00 -4.52 -1.70", "Hf 2.21 1.28 -0.19", "Se 3.68 0.02 1.51", "Se 1.87 -1.08 -1.50", "Hf 0.00 4.47 0.04", "Se 1.86 3.18 1.51", "Se 0.00 2.16 -1.50", "Se -1.88 5.42 -1.56", "Hf 3.87 -2.23 0.04", "Se 3.91 2.26 -1.70", "Hf -5.73 1.08 0.05", "Se -3.68 0.02 1.51", "Se -5.64 -1.08 -1.56", "Se -5.62 3.24 1.61", "Hf -3.87 -2.23 0.04", "Se -1.83 -3.20 1.51", "Se -3.76 -4.34 -1.56"], "top_of_the_path": ["Sr -1.89 0.81 -1.71", "Hf -3.73 2.08 1.52", "Se -1.89 -1.94 -2.28", "Hf -3.67 4.77 0.34", "Se -1.69 3.49 1.81", "Se -4.05 2.52 -1.02", "Hf -0.04 -2.63 -0.60", "Se 1.71 -3.09 1.36", "Se 0.10 -4.79 -1.79", "Hf 2.21 1.30 -0.32", "Se 3.69 0.02 1.46", "Se 1.76 -0.96 -1.61", "Hf 0.09 4.40 0.02", "Se 1.91 3.12 1.53", "Se 0.38 2.45 -1.75", "Se -1.84 5.45 -1.46", "Hf 3.73 -2.12 -0.10", "Se 4.04 2.28 -1.67", "Hf -5.75 0.64 -0.30", "Se -3.62 -0.38 1.15", "Se -5.65 -1.28 -1.95", "Se -5.62 3.63 2.08", "Hf -3.76 -2.44 -0.45", "Se -1.78 -3.20 1.22", "Se -3.80 -4.71 -1.72"]}, "notes_on_the_results": {"doubts": ["The finer k-mesh moved r²SCAN+rVV10's barrier from 2.92 to 3.33 eV, so it probably depends on the cell's size too. On that mesh the guest leaves a band partly filled, which at this coverage costs an energy that a lone atom wouldn't pay."]}, "run_times": ["relaxation with r²SCAN+rVV10 in our DFT code (3 atoms): 8 s on 8 vCPUs (AMD EPYC).", "starting structures, relaxed by the learned potential PET-MAD-S 1.6 (47 atoms): 27 s on 4 vCPUs (AMD EPYC).", "r²SCAN+rVV10 relaxations in our DFT code, with searches for lower electronic states, 25 runs (47 to 48 atoms): 92 to 1,068 s each on 16 vCPUs (AMD EPYC, AMD EPYC 9755, Intel Xeon).", "a search for resting places and paths, by the learned potential PET-MAD-S 1.6 (48 atoms): 929 s on 8 vCPUs (Intel Xeon).", "r²SCAN+rVV10 climbing elastic band in our DFT code, with a search for lower electronic states at its top, 4 runs (48 atoms): 1,001 to 2,757 s each on 16 vCPUs (AMD EPYC, AMD EPYC 9755).", "single points in our DFT code, with searches for lower electronic states, by r²SCAN+rVV10, rev-vdW-DF2, RPBE, 5 runs (1 to 48 atoms): 79 to 2,640 s each on 16 vCPUs (AMD EPYC, Intel Xeon).", "HSE06+rVV10 single point in our DFT code, started from r²SCAN+rVV10's, with searches for lower electronic states, 3 runs (48 atoms): 37 to 50 s each on one H100.", "single points in our DFT code, with searches for lower electronic states, by r²SCAN+rVV10 (47 atoms): 346 s on 16 vCPUs (Intel Xeon).", "HSE06+rVV10 single point in our DFT code, started from r²SCAN+rVV10's, with searches for lower electronic states, 2 runs (1 to 47 atoms): 13 to 49 s each on one H200.", "r²SCAN+rVV10 relaxation of the solid metal in our DFT code (1 atoms): 110 s on 8 vCPUs (AMD EPYC)."]}